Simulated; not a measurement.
{"formula": "MnPd5Au6", "space_group": "Cmmm", "property": "magnetocrystalline anisotropy and orbital moments", "method": {"name": "r²SCAN with spin–orbit coupling, in the projected form, by second variation, summed by tetrahedra", "program": "dft", "known_error": "On 20 ferromagnetic metals in our tests, given their measured structures and orders, it had the measured easy direction for 16 and the anisotropy constant within a factor of two for 10, but another order can reverse its sign. r²SCAN has no unique form for spins that can tilt. On 60 random magnets with small cells, in the DFT code but with smearing, older PAW data and coarser k-meshes, the spin–orbit part in its multicollinear form, which we trust less, differed from the projected form's by a median of 21%, and had the other sign for 6. In the projected form, second variation came within 10% of self-consistent runs for 56 of the 58 of those that had both."}, "notes": ["These values belong to the calculated collinear order, which may well not be the real one, and another order would have others.", "With so heavy an element, second variation can be a third off a self-consistent result.", "The anisotropy is for 0 K, and includes the dipolar energy. We haven't tested the orbital moments against measurements.", "An element's sites are numbered as they come in the structure.", "The remaining notes are on the crystal's structure and ground state.", "r²SCAN can give a metal moments that are too large, or that the real one lacks, and can choose the wrong order."], "caution": "Some of these results are doubtful; see the notes after them.", "structure": {"cell": {"a": 4.044, "b": 12.093, "c": 7.931}, "sites": [["Mn", "2a", 0, 0, 0], ["Pd", "2d", 0, 0, 0.5], ["Pd", "4i", 0, 0.3374, 0], ["Pd", "4j", 0, 0.3337, 0.5], ["Au", "4l", 0, 0.5, 0.2502], ["Au", "8n", 0, 0.1668, 0.2491]], "relaxed_in": "r²SCAN", "starting_structure": "a calculated one from the Alexandria database"}, "values": {"anisotropy_constant_MJ_per_m3": 0.022, "anisotropy_energy_meV_per_magnetic_atom": 0.027, "easy_axis": "a", "hard_axis": "c", "direction_is_clear_of_the_k_point_error": false, "spin_magnetisation_T": 0.3, "orbital_moments_μB": {"spins along a": {"Mn": 0.014, "Pd1": 0.002, "Pd2": 0.011, "Pd3": 0.005, "Au1": 0.011, "Au2": 0.01}, "spins along b": {"Mn": 0.014, "Pd1": -0.004, "Pd2": 0.007, "Pd3": 0.006, "Au1": 0.011, "Au2": 0.009}}}, "ground_state": {"method": "r²SCAN", "program": "dft", "energy_above_hull_meV_per_atom": 9, "magnetic_order": "ferromagnetic", "kind_of_order_is_decided_in_this_method": false}, "notes_on_the_results": {"notes": ["Spin–orbit coupling is added to the collinear state by second variation. In r²SCAN the spin moments within atomic spheres are Mn 4.33, Pd1 0.04, Pd2 0.10, Pd3 0.05, Au1 0.04, Au2 0.03 μB.", "The easiest direction comes out as a. Spins along b cost 0.0267 meV per magnetic atom more, and along c, the hardest, 0.0284. The barrier between the first two is K = 0.0221 MJ/m³, to within about 0.0297 from the k-points and how they are summed. K is too near its error, so which direction is easier isn't settled.", "In meV per magnetic atom, the energy along b less that along a is made of −0.031 from spin–orbit coupling in second variation with smearing, +0.027 from removing the smearing and +0.031 from the dipolar fields between the atoms (without a sample's shape). Half the change in each element's spin–orbit energy is Mn +0.023, Pd −0.013, Au −0.057. That splits what two elements cause together equally between them, and would add up to the first part if second order were exact. Here the shares add up to −0.046, which is far from it, so they are at best a rough guide to which element causes the anisotropy.", "Orbital moments are means over a site's atoms, projected on orthogonalised (Löwdin) atomic orbitals, in second variation, and positive where parallel to the atom's spin.", "The anisotropy field 2|K|/M would be 0.186 T and the hardness 0.56, but no field, magnetic hardness or energy product is given as a value, since K's sign isn't settled.", "The dipolar part is summed over the spin density of the run without spin–orbit coupling. It leaves out each atom's field on itself, taking an atom to be all the points that lie nearest to it. With touching spheres as the atoms, it would be +0.0305 meV per magnetic atom, in place of +0.0307.", "In its projected form, r²SCAN sees the spin density only along the direction that is being tested, so a tilt of the spins away from that direction has no exchange field.", "By the DFT code's own check, second variation's spin–orbit part may be off even in sign, through terms of higher order in the coupling or too coarse a k-mesh.", "The finest k-mesh has 2,160 points. The directions' energies are summed on it by tetrahedra, which have no smearing but converge more slowly with the k-mesh. The density, the spin and orbital moments and the elements' shares have a Gaussian smearing of 0.1 eV. The PAW data and the cutoff, of 528 eV, are the defaults of the DFT code.", "The remaining notes are on the crystal's structure and ground state.", "The magnetic order is undecided, since the lowest states are too close to rank with confidence."]}, "run_times": {"this_property": ["r²SCAN single point (12 atoms, 270 k-points, spin-polarised): 34 s on 8 vCPUs (Intel Xeon).", "NumPy and SciPy, dipolar sum over the spin density: 5 s on 8 vCPUs (Intel Xeon).", "r²SCAN single point with force-theorem magnetic anisotropy, continued from the converged state (12 atoms, 270 k-points, 2,160-point k-mesh for the non-self-consistent bands, spin-polarised): 6.0 min on 8 vCPUs (Intel Xeon).", "Together these used 53 vCPU-minutes."]}}